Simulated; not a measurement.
{"subject": "Diffusion of one Os adatom on Pd(111)", "series": ["Adatoms on Pd(111), in which the adatom changes", "Os adatoms on metals' close-packed faces, in which the substrate's metal changes"], "substrate": "The cell has Pd₆₄ and one adatom, in 10.96 × 10.96 Å at 60°, and is 22.1 Å high. It was cut from the fcc crystal (a = 3.875 Å in PBEsol), with close-packed rows along x, and its lowest 32 atoms are held. The clean slab was relaxed in each semilocal method, also from one random shake, which found nothing lower by over 0.02 eV. No other reconstruction was tried, whatever the real face does.", "method": {"PBEsol": "Plane-wave PAW in the DFT code, with a cutoff of 420 eV (the middle of a smooth one), 3 × 3 k-points centred on Γ, Gaussian smearing of 0.15 eV extrapolated to zero, and a dipole correction. Spin is collinear, with a free moment. Each site and saddle is converged to 0.03 eV/Å on DFT's own forces, and each saddle's DFT curvature along its path is negative or nearly zero, unless a doubt says otherwise. Forces had an SCF tolerance of 1e-6 eV an atom, which is looser than the default. Each energy had the default, and the program's search for lower electronic states. In a magnetic slab that search keeps the order of the slab's moments.", "r²SCAN+rVV10": "Converged in the same way at its own lattice constant (+0.4%), with a cutoff of 570 eV. PBEsol's points didn't give its barriers, so it had a search of its own, from those paths.", "RPBE": "Converged in the same way at its own lattice constant (+2.7%), with a cutoff of 420 eV. PBEsol's points didn't give its barriers, so it had a search of its own, from those paths.", "search": "The learned potential PET-MAD-S v1.6.0, corrected to this case's 21 PBEsol points, proposed the structures. From 6 unlike places it found 3 sites and traced 3 paths between sites, and 6 exchanges with one surface atom, of which DFT followed the lowest if it came within about 0.6 eV of the hops. Every energy here is DFT's, but which sites a saddle joins, and the stability of each point in other directions, rest on that corrected potential. An exchange that DFT didn't follow can still end far below the adatom's lowest site.", "left_out": "The energies have no zero-point or thermal part, and no spin–orbit coupling. The cell is neutral, and the surface has no defects but those named."}, "known_errors": ["Against 87 measured barriers on flat faces, mostly of metals, r²SCAN+rVV10's median error is 26% (0.08 eV), more often too high than too low, which misses our mark of 20%. Between cases that share an adatom or a substrate and differ by over 0.1 eV, it has the right order in 169 of 186 pairs, with a mean error of 47% of the mean difference. The measurements have errors too, and those of different laboratories sometimes differ severalfold. On the 67 that all three have, the median errors are 25% in r²SCAN+rVV10, 26% in PBEsol and 19% in RPBE.", "Against 26 measured adsorption energies of metal atoms, nearly all on metals, r²SCAN+rVV10's median error is 26% (0.53 eV; always guessing the measured median gives 15%), and it binds too strongly in 21. That misses our mark of 10%.", "A harder search from other starts, begun on another potential, was made for 24 random cases of this sort. It changed none of 31 barriers by over 0.03 eV, and 2 more had a value in only one of the searches. Rearranged structures are only met by chance, and it met one over 0.1 eV below the usual search's lowest in 1 of those cases. In one its lowest site was 1.6 eV (20%) higher.", "In 15 random cases on flat metals, two more layers with a finer k-mesh and more vacuum changed barriers by a mean of 0.01 eV (2% of their mean size) and at most 0.03 eV, and adsorption energies by a mean of 0.04 eV (1% or less of their mean size) and at most 0.14 eV. In 1 case the larger cell gave no barrier. In one more the two cells' lowest sites were unlike structures, 2.8 eV apart.", "In 11 random cases on flat metals, a wider cell changed barriers by a mean of 0.01 eV (3% of their mean size) and at most 0.07 eV, and adsorption energies by a mean of 0.04 eV (1% of their mean size) and at most 0.11 eV. In one more the two cells' lowest sites were unlike structures, 1.1 eV apart."], "meanings": "An adsorption energy is from the clean slab and the free atom, and is negative where the atom binds. A barrier for hopping is the highest saddle on the lowest route that was found from the adatom's lowest site to a copy of it, less that site's energy. A structure counts as rearranged, and not as a site, if an atom of the slab has left its place, or if the adatom lies over 2 Å below where it would touch the slab from above (by covalent radii).", "doubts": ["Some of these results are doubtful; see the notes after them."], "energies_eV": {"barrier for hopping, in the easiest direction": {"PBEsol": 0.094, "r²SCAN+rVV10": 0.13, "RPBE": 0.092}, "adsorption energy": {"PBEsol": -5.395, "r²SCAN+rVV10": -4.874, "RPBE": -4.026}}, "agreement_between_methods": ["The barrier for hopping spans 0.038 eV among these 3 methods, or 36% of their mean size.", "The adsorption energy spans 1.369 eV among these 3 methods, or 29% of their mean size.", "They agree on the sign of each energy that more than one of them gives."], "rates_per_second": {"about": "At 25, 100, 250 and 400 °C, for crossing one copy of that saddle from the site that its barrier counts from, by transition-state theory with no tunnelling or recrossing. Every method takes PBEsol's prefactors, which treat the adatom alone, on a held slab, as a quantum harmonic oscillator. The prefactors haven't been checked against measurements, and an error of 0.1 eV in a barrier changes a rate 49-fold at 25 °C and 5.6-fold at 400 °C.", "hopping, in the easiest direction": {"prefactor": "2.6e12, 2.6e12, 2.5e12, 2.5e12 (from vibrations of 3.0, 3.0 and 4.1 THz at the site, and 3.6 and 4.1 THz across the saddle)", "note": "The barrier is under 3 kT from 100 °C in PBEsol and RPBE, and from 250 °C in r²SCAN+rVV10. The motion is then no longer by separate hops, and the rate is only a scale.", "PBEsol": "6.6e10, 1.4e11, 3.2e11, 5.0e11", "r²SCAN+rVV10": "1.6e10, 4.5e10, 1.4e11, 2.7e11", "RPBE": "7.1e10, 1.5e11, 3.3e11, 5.2e11", "fastest_over_slowest": "4.4, 3.3, 2.3, 1.9"}}, "routes_in_PBEsol": {"barrier for hopping, in the easiest direction": "Routes of this height span the whole plane. On the corrected potential one of them has 4 moves, of 0.7, 0.9, 0.9 and 0.7 Å, and advances by (-2.7, 0.0) Å."}, "sites_and_saddles_in_PBEsol": {"lowest site": {"place": "an fcc hollow (above no atom of the second layer)", "nearest_neighbours_A": "3 Pd at 2.39", "height_over_the_clean_slab's_outermost_atom_A": 1.66, "most_displaced_atom_of_the_slab": "Pd, by 0.17 Å", "adatom's_Bader_charge_e": 0.25, "adatom's_Hirshfeld_moment_muB": 2.4, "cell's_moment_muB": 1.93, "change_in_the_work_function_eV": -0.37, "atoms_around_the_adatom_A": "Os 0.00 0.00 0.00; Pd -1.51 -0.87 -1.63; Pd 1.51 -0.87 -1.63; Pd 0.00 1.75 -1.63; Pd -2.73 1.58 -1.64; Pd 0.00 -3.16 -1.64; Pd 2.74 1.58 -1.64; Pd 0.00 -1.57 -3.88; Pd -1.36 0.79 -3.88; Pd 1.36 0.79 -3.88"}, "saddle of the hop": {"energy_over_the_lowest_site_eV": 0.094, "place": "0.3 Å from a bridge", "nearest_neighbours_A": "2 Pd at 2.37, 1 Pd at 2.52", "height_over_the_clean_slab's_outermost_atom_A": 1.66, "most_displaced_atom_of_the_slab": "Pd, by 0.23 Å", "adatom's_Bader_charge_e": 0.24, "adatom's_Hirshfeld_moment_muB": 2.53, "cell's_moment_muB": 4.54, "change_in_the_work_function_eV": -0.35, "adatom's_rough_share_of_the_motion_along_the_path": 0.69, "atoms_around_the_adatom_A": "Os 0.00 0.00 0.00; Pd 0.49 -1.56 -1.71; Pd -1.10 1.20 -1.71; Pd 1.75 1.01 -1.51; Pd -2.25 -1.30 -1.53; Pd 0.41 3.44 -1.64; Pd 3.18 -1.37 -1.64; Pd 0.40 0.23 -3.85"}, "other site 1": {"energy_over_the_lowest_site_eV": 0.06, "place": "an hcp hollow (above an atom of the second layer)", "nearest_neighbours_A": "3 Pd at 2.41", "height_over_the_clean_slab's_outermost_atom_A": 1.72, "most_displaced_atom_of_the_slab": "Pd, by 0.13 Å", "adatom's_Bader_charge_e": 0.24, "adatom's_Hirshfeld_moment_muB": 2.68, "cell's_moment_muB": 7.32, "change_in_the_work_function_eV": -0.37, "atoms_around_the_adatom_A": "Os 0.00 0.00 0.00; Pd -1.48 0.86 -1.70; Pd 1.48 0.85 -1.70; Pd 0.00 -1.71 -1.70; Pd -2.74 -1.59 -1.69; Pd 0.00 3.17 -1.70; Pd 2.75 -1.59 -1.70; Pd 0.00 0.00 -3.92"}}, "in_the_other_searches": {"r²SCAN+rVV10": {"lowest site": {"place": "an hcp hollow (above an atom of the second layer)", "nearest_neighbours_A": "3 Pd at 2.46", "size_of_the_adatom's_moment_muB": 3.41}, "saddle of the easiest hop": {"place": "a bridge", "nearest_neighbours_A": "2 Pd at 2.41, 1 Pd at 2.68", "size_of_the_adatom's_moment_muB": 3.35}}, "RPBE": {"lowest site": {"place": "an hcp hollow (above an atom of the second layer)", "nearest_neighbours_A": "3 Pd at 2.48", "size_of_the_adatom's_moment_muB": 3.17}, "saddle of the easiest hop": {"place": "0.2 Å from a bridge", "nearest_neighbours_A": "2 Pd at 2.41, 1 Pd at 2.60", "size_of_the_adatom's_moment_muB": 2.83}}}, "clean_surface": {"work_function_eV": {"PBEsol": 5.4, "r²SCAN+rVV10": 5.29, "RPBE": 5.04}, "top_layer's_d_band_centre_from_the_Fermi_level_eV": {"PBEsol": {"Pd": -1.79}}, "largest_Hirshfeld_moment_of_an_atom_muB": {"PBEsol": 0.0, "r²SCAN+rVV10": 0.5, "RPBE": 0.41}}, "free_atom": {"moment_muB": {"PBEsol": 4.0, "r²SCAN+rVV10": 4.0, "RPBE": 4.0}}, "notes_on_the_results": {"doubts": ["The methods give the adatom unlike spins at its lowest site, with 2.4 μB in PBEsol, 3.4 μB in r²SCAN+rVV10 and 3.2 μB in RPBE.", "The clean slab is magnetic in r²SCAN+rVV10 (up to 0.50 μB on an atom) and RPBE (up to 0.41 μB on an atom), but not in PBEsol. That magnetism may be an error of the functional, which its values then carry."]}, "run_times": ["r²SCAN+rVV10 relaxation of a bulk metal in the DFT code (1 atoms): 9 s on 8 vCPUs (AMD EPYC).", "r²SCAN+rVV10 relaxation of a clean slab (64 atoms): 696 s on 16 vCPUs (AMD EPYC).", "PBEsol relaxation of a bulk metal in the DFT code (1 atoms): 7 s on 8 vCPUs (AMD EPYC).", "PBEsol relaxation of a clean slab, 2 runs (64 atoms): 76 to 222 s each on 16 vCPUs (AMD EPYC).", "search for sites and paths on the learned potential PET-MAD-S v1.6.0 (65 atoms): 255 s on 8 vCPUs (AMD EPYC).", "PBEsol single points that steer the search in the DFT code, 5 runs (65 atoms): 13 to 22 s each on one H100.", "search for sites and paths on the learned potential PET-MAD-S v1.6.0, corrected to the DFT points so far, 4 runs (65 atoms): 116 to 348 s each on 8 vCPUs (AMD EPYC, Intel Xeon).", "PBEsol points that settle a minimum, and its search for lower states, in the DFT code, 2 runs (65 atoms): 35 to 39 s each on one H100.", "PBEsol points that settle a saddle, and its search for lower states, in the DFT code, 2 runs (65 atoms): 44 to 46 s each on one H100.", "PBEsol single point of a clean slab, with the search for lower states, in the DFT code (64 atoms): 229 s on 16 vCPUs (AMD EPYC).", "PBEsol states of a free atom in the DFT code (1 atoms): 23 s on 8 vCPUs (AMD EPYC).", "PBEsol single points for the adatom's vibrations in the DFT code, 2 runs (65 atoms): 30 to 39 s each on one H100.", "r²SCAN+rVV10 single point of a clean slab, with the search for lower states, in the DFT code (64 atoms): 350 s on 16 vCPUs (AMD EPYC).", "r²SCAN+rVV10 states of a free atom in the DFT code (1 atoms): 363 s on 8 vCPUs (AMD EPYC).", "r²SCAN+rVV10 points that settle a minimum, and its search for lower states, in the DFT code, 2 runs (65 atoms): 50 to 77 s each on one H100.", "r²SCAN+rVV10 points that settle a saddle, and its search for lower states, in the DFT code, 2 runs (65 atoms): 77 to 90 s each on one H100.", "search for sites and paths on the learned potential PET-OMat-S v1.0.0, corrected to the DFT points so far, 3 runs (65 atoms): 186 to 223 s each on 8 vCPUs (AMD EPYC, Intel Xeon).", "r²SCAN+rVV10 single points that steer the search in the DFT code (65 atoms): 21 s on one H100.", "RPBE relaxation of a bulk metal in the DFT code (1 atoms): 12 s on 8 vCPUs (AMD EPYC).", "RPBE relaxation of a clean slab, 2 runs (64 atoms): 30 to 203 s each on 16 vCPUs (AMD EPYC).", "RPBE single point of a clean slab, with the search for lower states, in the DFT code (64 atoms): 193 s on 16 vCPUs (AMD EPYC).", "RPBE states of a free atom in the DFT code (1 atoms): 55 s on 8 vCPUs (AMD EPYC).", "RPBE points that settle a minimum, and its search for lower states, in the DFT code, 2 runs (65 atoms): 38 s each on one H100.", "RPBE points that settle a saddle, and its search for lower states, in the DFT code, 2 runs (65 atoms): 42 to 125 s each on one H100."]}